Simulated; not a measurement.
{"formula": "C9H12ClN3O3Zn", "space_group": "P-1", "property": "electric field gradients and quadrupole couplings", "method": {"name": "r²SCAN+rVV10", "program": "dft", "known_error": "In our tests on 74 crystals, 83 quadrupole couplings of various elements lay typically 10% from the measured ones, and within 25% four times in five, though small ones can be far off."}, "notes": ["The gradients are for atoms at rest. Vzz is the tensor's principal value of largest size. A coupling is the size of eQVzz/h, for the isotope's tabulated quadrupole moment Q (Stone, IAEA, INDC(NDS)-0833, 2021). A site's number counts its element's sites in the structure's order.", "Our tests had no ²H, and no ¹⁴N in a molecule. Where water or a CH₃, NH₃ or NH₄ group turns, a measured coupling is an average, and can be far smaller.", "The remaining notes are on the crystal's structure and ground state.", "In a crystal of molecules, the gap in r²SCAN+rVV10 was typically 35 to 45% narrower than by G₀W₀ in our tests."], "caution": "Some of these results are doubtful; see the notes after them.", "values": {"sites": {"N1": {"Vzz_1e21_V_per_m2": -10.0, "asymmetry": 0.62, "isotope": "14N", "quadrupole_coupling_size_MHz": 4.97, "highest_NQR_line_MHz": 4.5}, "N2": {"Vzz_1e21_V_per_m2": -7.34, "asymmetry": 0.41, "isotope": "14N", "quadrupole_coupling_size_MHz": 3.63, "highest_NQR_line_MHz": 3.09}, "N3": {"Vzz_1e21_V_per_m2": 7.53, "asymmetry": 0.91, "isotope": "14N", "quadrupole_coupling_size_MHz": 3.72, "highest_NQR_line_MHz": 3.64}, "H1": {"Vzz_1e21_V_per_m2": 3.21, "asymmetry": 0.18, "isotope": "2H", "quadrupole_coupling_size_MHz": 0.222, "highest_NQR_line_MHz": 0.176}, "H2": {"Vzz_1e21_V_per_m2": 2.76, "asymmetry": 0.26, "isotope": "2H", "quadrupole_coupling_size_MHz": 0.191, "highest_NQR_line_MHz": 0.155}, "H3": {"Vzz_1e21_V_per_m2": 2.99, "asymmetry": 0.19, "isotope": "2H", "quadrupole_coupling_size_MHz": 0.207, "highest_NQR_line_MHz": 0.165}, "H4": {"Vzz_1e21_V_per_m2": 2.6, "asymmetry": 0.1, "isotope": "2H", "quadrupole_coupling_size_MHz": 0.18, "highest_NQR_line_MHz": 0.14}, "H5": {"Vzz_1e21_V_per_m2": 2.91, "asymmetry": 0.06, "isotope": "2H", "quadrupole_coupling_size_MHz": 0.201, "highest_NQR_line_MHz": 0.154}, "H6": {"Vzz_1e21_V_per_m2": 2.91, "asymmetry": 0.06, "isotope": "2H", "quadrupole_coupling_size_MHz": 0.201, "highest_NQR_line_MHz": 0.153}, "H7": {"Vzz_1e21_V_per_m2": 2.81, "asymmetry": 0.06, "isotope": "2H", "quadrupole_coupling_size_MHz": 0.194, "highest_NQR_line_MHz": 0.149}, "H8": {"Vzz_1e21_V_per_m2": 2.74, "asymmetry": 0.08, "isotope": "2H", "quadrupole_coupling_size_MHz": 0.19, "highest_NQR_line_MHz": 0.146}, "H9": {"Vzz_1e21_V_per_m2": 2.75, "asymmetry": 0.08, "isotope": "2H", "quadrupole_coupling_size_MHz": 0.19, "highest_NQR_line_MHz": 0.147}, "H10": {"Vzz_1e21_V_per_m2": 2.86, "asymmetry": 0.07, "isotope": "2H", "quadrupole_coupling_size_MHz": 0.198, "highest_NQR_line_MHz": 0.152}, "H11": {"Vzz_1e21_V_per_m2": 3.67, "asymmetry": 0.15, "isotope": "2H", "quadrupole_coupling_size_MHz": 0.254, "highest_NQR_line_MHz": 0.2}, "H12": {"Vzz_1e21_V_per_m2": 2.76, "asymmetry": 0.1, "isotope": "2H", "quadrupole_coupling_size_MHz": 0.191, "highest_NQR_line_MHz": 0.148}, "Zn": {"Vzz_1e21_V_per_m2": -2.89, "asymmetry": 0.82, "isotope": "67Zn", "quadrupole_coupling_size_MHz": 8.52, "highest_NQR_line_MHz": 2.32}, "C1": {"Vzz_1e21_V_per_m2": 2.77, "asymmetry": 0.63}, "C2": {"Vzz_1e21_V_per_m2": 1.41, "asymmetry": 0.83}, "C3": {"Vzz_1e21_V_per_m2": 2.39, "asymmetry": 0.08}, "C4": {"Vzz_1e21_V_per_m2": 3.12, "asymmetry": 0.29}, "C5": {"Vzz_1e21_V_per_m2": 3.4, "asymmetry": 0.13}, "C6": {"Vzz_1e21_V_per_m2": 2.4, "asymmetry": 0.39}, "C7": {"Vzz_1e21_V_per_m2": -3.23, "asymmetry": 0.36}, "C8": {"Vzz_1e21_V_per_m2": 2.15, "asymmetry": 0.27}, "C9": {"Vzz_1e21_V_per_m2": 4.19, "asymmetry": 0.04}, "O1": {"Vzz_1e21_V_per_m2": 12.1, "asymmetry": 0.59, "isotope": "17O", "quadrupole_coupling_size_MHz": 7.52, "highest_NQR_line_MHz": 2.13}, "O2": {"Vzz_1e21_V_per_m2": -16.3, "asymmetry": 0.91, "isotope": "17O", "quadrupole_coupling_size_MHz": 10.1, "highest_NQR_line_MHz": 2.7}, "O3": {"Vzz_1e21_V_per_m2": 13.8, "asymmetry": 0.6, "isotope": "17O", "quadrupole_coupling_size_MHz": 8.52, "highest_NQR_line_MHz": 2.41}, "Cl": {"Vzz_1e21_V_per_m2": 9.04, "asymmetry": 0.41, "Vzz_axis": "towards a neighbouring Zn", "isotope": "35Cl", "quadrupole_coupling_size_MHz": 17.9, "highest_NQR_line_MHz": 9.18}}}, "structure": {"cell": {"a": 6.765, "b": 8.067, "c": 11.442, "alpha": 72.9, "beta": 79.5, "gamma": 77.1}, "sites": [["N", "2i", 0.0118, 0.1527, 0.3028], ["N", "2i", 0.0643, 0.0806, 0.1177], ["N", "2i", 0.0947, 0.164, 0.3994], ["H", "2i", 0.0889, 0.8983, 0.8861], ["H", "2i", 0.139, 0.7919, 0.7077], ["H", "2i", 0.1623, 0.0254, 0.0544], ["H", "2i", 0.1857, 0.715, 0.5336], ["H", "2i", 0.1768, 0.5118, 0.2001], ["H", "2i", 0.1789, 0.3937, 0.8555], ["H", "2i", 0.2604, 0.5899, 0.3748], ["H", "2i", 0.4077, 0.7337, 0.1179], ["H", "2i", 0.3723, 0.6333, 1.006], ["H", "2i", 0.4413, 0.218, 0.7382], ["H", "2i", 0.4416, 0.9521, 0.8854], ["H", "2i", 0.4005, 0.2833, 1.0094], ["Zn", "2i", 0.4071, 0.1015, 0.3773], ["C", "2i", 0.0247, 0.7631, 0.5205], ["C", "2i", 0.0398, 0.2655, 0.5835], ["C", "2i", 0.0607, 0.5906, 0.2498], ["C", "2i", 0.1075, 0.6353, 0.3478], ["C", "2i", 0.1379, 0.3559, 0.781], ["C", "2i", 0.1413, 0.0861, 0.2152], ["C", "2i", 0.2412, 0.2063, 0.6179], ["C", "2i", 0.2861, 0.257, 0.7158], ["C", "2i", 0.4351, 0.7382, 0.0202], ["O", "2i", 0.3285, 0.0346, 0.2279], ["O", "2i", 0.3388, 0.9063, 0.9512], ["O", "2i", 0.3836, 0.1065, 0.5591], ["Cl", "2i", 0.4425, 0.6672, 0.7319]], "relaxed_in": "r²SCAN+rVV10", "starting_structure": "a measured one from the Crystallography Open Database"}, "ground_state": {"method": "r²SCAN+rVV10", "program": "dft", "energy_above_hull_meV_per_atom": 196, "magnetic_order": "none"}, "notes_on_the_results": {"notes": ["By Löwdin's projections, Cl's p orbital along the axis of Vzz holds 1.82 electrons, and the two across it 1.93 each on average. These counts move charge from anions to cations, so they compare only between sites with like neighbours, and to about 0.03 electron. In our tests an imbalance of under 0.2 electron followed the gradient poorly.", "Where the asymmetry is near 1, Vzz's sign and axis say little.", "The remaining notes are on the crystal's structure and ground state.", "Its volume ends 9% smaller than in the measured structure from which it began. The calculation leaves out thermal and zero-point expansion."]}, "run_times": {"this_property": ["r²SCAN+rVV10 single point with electric field gradients (58 atoms, 72 k-points): 39 s on 16 vCPUs (AMD EPYC).", "r²SCAN+rVV10 single point (58 atoms, 72 k-points): 47 s on 16 vCPUs (AMD EPYC).", "Together these used 23 vCPU-minutes."]}}